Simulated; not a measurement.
{"material": "amorphous Al₇₅B₁₅Si₁₀ oxide", "family": "silicate glasses and oxynitrides", "design": {"base": "Al", "second": "B", "second_percent": 15, "third": "Si", "third_percent": 10, "fourth": null, "fourth_percent": 0, "nitrogen": 0}, "nominal_atomic_percent": {"Al": 29.41, "B": 5.88, "O": 60.78, "Si": 3.92}, "method": "One cell of this glass, which learned potentials quenched from the melt and DFT then relaxed. One cell's values scatter about the glass's. Springs kept the hot anions from pairing. So fast a quench leaves more disorder than a real glass has, and the composition may really crystallise or unmix. VASP then calculated the cells in r²SCAN+rVV10 at one k-point, without spin. A cell counts as relaxed if no force is over 0.15 eV/Å. A learned potential proposes how the ions follow a strain or a field, and directions in which it slides are pinned. That can leave one cell's modulus a fifth too high. The moduli are Voigt's averages, an upper bound. Neighbours are counted within 1.32 times the cation's usual distance to its three nearest anions, and their means are over the cations. The mean bond length averages each kind of bond's median. The formation energy is from the elements' crystals and molecules, whose runs had their own cutoff and k-meshes, with no correction. The electrons' responses are plain r²SCAN's. The spectrum is of independent electrons on a finer mesh, with the empty bands raised by HSE06's shift. Tauc's line is fitted where α is 30,000 to 200,000 per cm, and no gap is given where it ends well below the cells' lowest transitions. The index is at 633 nm, from ε∞ in a finite field, with that spectrum's dispersion.", "check_against_measurements": {"summary": "Against measurements on dense films and bulk glasses of oxides and oxynitrides, this method's mean error, and its root-mean-square error in a change, were: density 1% low and 5% (45 cases); Young's modulus 18% low and 21% (29 cases); index 1% high and 3% (34 cases); dielectric constant κ 3% low and 37% (76 cases); Tauc gap 13% low and 23% (31 cases, and 1 with no value). Over amorphous materials of all sorts, they were 1% high and 2% for 50 bond lengths, and 1% high and 13% for 53 coordination numbers. No formation energy or thermal conductivity was compared.", "properties": {"density": {"bar": "met", "least_change_taken_as_resolved": "12%"}, "Young's modulus": {"bar": "missed, with an error in a change of 21% (23% among films), against a bar of 11% and 64% for predicting no change", "least_change_taken_as_resolved": "26%"}, "refractive index": {"bar": "missed, with an error in a change of 4.1% among films, against a bar of 3.5% and 19% for predicting no change", "least_change_taken_as_resolved": "7%"}, "dielectric constant κ": {"bar": "missed, with an error in a change of 37% (45% among films), against a bar of 15% and 90% for predicting no change", "least_change_taken_as_resolved": "45%"}, "Tauc gap": {"bar": "missed, with an error in a change of 23%, against a bar of 9% and 39% for predicting no change", "least_change_taken_as_resolved": "26%"}, "mean bond length": {"bar": "missed, with an error in a change of 2.7% among films, against a bar of 2% and 22% for predicting no change", "least_change_taken_as_resolved": "4%"}, "mean coordination number": {"bar": "missed, with an error in a change of 13% (15% among films), against a bar of 10% and 69% for predicting no change", "least_change_taken_as_resolved": "17%"}}}, "atoms_in_the_cell": {"Al": 30, "B": 6, "O": 62, "Si": 4}, "density_g_per_cm3": 2.969, "youngs_modulus_gpa": 150.18, "mean_coordination": 4.4, "mean_bond_length_angstrom": 1.759, "formation_energy_ev_per_atom": -3.059, "static_dielectric_constant": 7.19, "refractive_index": 1.643, "tauc_gap_ev": 5.805, "bulk_modulus_gpa": 113.871, "shear_modulus_gpa": 58.655, "electronic_dielectric_constant": 2.663, "hse06_gap_between_levels_at_gamma_ev": 5.829, "failures": [], "structure_from_the_learned_potential": {"cubic_cell_side_angstrom": 10.384, "positions_angstrom": {"Al": [[2.122, 6.635, 7.652], [10.307, 1.429, 9.507], [4.53, 6.506, 5.215], [4.918, 9.164, 3.843], [5.567, 3.872, 7.906], [7.527, 5.155, 5.977], [3.058, 7.808, 0.237], [1.631, 2.817, 5.447], [8.878, 9.736, 8.515], [3.892, 4.647, 0.892], [3.458, 9.277, 6.184], [2.272, 2.375, 0.957], [6.548, 1.408, 9.816], [4.592, 7.138, 8.075], [10.075, 4.372, 4.285], [8.286, 5.979, 0.871], [6.113, 9.318, 8.548], [2.462, 3.163, 8.601], [5.223, 3.314, 4.692], [9.952, 3.566, 1.279], [0.503, 0.789, 3.128], [6.388, 1.351, 2.834], [9.218, 2.213, 6.543], [9.114, 6.642, 8.339], [8.392, 3.899, 8.93], [0.793, 6.186, 1.698], [5.79, 6.172, 10.181], [7.337, 7.993, 5.947], [10.155, 8.573, 0.506], [6.68, 3.604, 1.559]], "B": [[3.993, 10.371, 1.6], [3.192, 1.274, 4.534], [6.61, 7.739, 2.187], [9.442, 9.906, 5.468], [0.753, 4.987, 9.37], [0.605, 8.382, 6.834]], "O": [[6.752, 2.993, 8.964], [9.948, 9.295, 6.737], [3.189, 1.068, 1.605], [9.327, 2.825, 10.092], [3.655, 2.478, 5.051], [1.9, 1.497, 4.102], [10.148, 10.133, 9.95], [4.14, 5.034, 4.258], [8.002, 0.635, 3.094], [3.213, 0.384, 7.176], [10.329, 0.14, 4.653], [3.007, 7.571, 8.858], [8.542, 5.014, 4.602], [3.737, 0.046, 4.646], [6.27, 6.611, 5.48], [5.262, 5.474, 8.542], [3.597, 6.284, 6.731], [6.771, 6.732, 1.251], [5.991, 4.057, 6.152], [2.951, 3.886, 2.251], [5.738, 7.781, 9.366], [0.393, 7.155, 7.476], [7.412, 10.329, 9.44], [1.59, 4.445, 4.662], [5.145, 0.051, 2.488], [1.874, 8.508, 6.451], [8.203, 6.582, 6.864], [7.687, 8.58, 2.265], [9.592, 6.962, 1.396], [9.155, 8.056, 9.374], [5.521, 7.799, 2.915], [8.417, 3.714, 7.12], [6.113, 1.599, 4.649], [3.915, 8.091, 4.842], [10.178, 2.798, 5.146], [1.57, 2.864, 7.138], [1.908, 5.066, 8.637], [3.261, 3.444, 10.234], [10.08, 9.643, 2.273], [2.14, 6.29, 2.847], [5.619, 4.54, 0.635], [8.7, 8.858, 4.705], [1.349, 7.66, 0.653], [8.321, 0.7, 5.848], [4.174, 2.738, 7.927], [0.561, 2.101, 1.837], [5.948, 3.233, 3.069], [6.652, 1.896, 1.101], [4.85, 8.727, 7.263], [7.801, 5.601, 9.555], [0.76, 4.793, 0.355], [0.087, 4.666, 2.613], [7.49, 9.059, 7.379], [3.999, 6.349, 0.565], [6.303, 9.443, 5.05], [3.734, 9.209, 1.0], [9.496, 1.195, 7.97], [9.95, 5.066, 8.726], [1.533, 2.021, 9.69], [8.275, 4.307, 1.481], [5.014, 0.557, 9.25], [5.898, 0.933, 7.029]], "Si": [[8.632, 9.546, 3.114], [6.689, 0.514, 5.685], [4.452, 1.111, 7.807], [2.666, 4.931, 3.503]]}}, "structure_relaxed_by_dft": {"cubic_cell_side_angstrom": 10.344, "positions_angstrom": {"Al": [[2.114, 6.61, 7.598], [10.265, 1.419, 9.471], [4.516, 6.481, 5.178], [4.888, 9.129, 3.828], [5.539, 3.848, 7.871], [7.494, 5.14, 5.945], [3.051, 7.783, 0.225], [1.623, 2.805, 5.418], [8.842, 9.697, 8.491], [3.881, 4.63, 0.883], [3.432, 9.23, 6.157], [2.271, 2.37, 0.947], [6.518, 1.397, 9.787], [4.579, 7.102, 8.037], [10.038, 4.361, 4.265], [8.264, 5.961, 0.874], [6.089, 9.282, 8.515], [2.445, 3.146, 8.557], [5.199, 3.311, 4.673], [9.927, 3.556, 1.274], [0.487, 0.79, 3.122], [6.377, 1.352, 2.834], [9.199, 2.208, 6.515], [9.061, 6.612, 8.317], [8.357, 3.876, 8.89], [0.8, 6.174, 1.695], [5.788, 6.138, 10.132], [7.308, 7.961, 5.917], [10.115, 8.542, 0.51], [6.665, 3.593, 1.555]], "B": [[3.994, 10.338, 1.588], [3.178, 1.272, 4.508], [6.562, 7.703, 2.177], [9.412, 9.878, 5.464], [0.75, 4.97, 9.322], [0.594, 8.339, 6.829]], "O": [[6.722, 2.968, 8.923], [9.911, 9.265, 6.745], [3.206, 1.085, 1.596], [9.296, 2.819, 10.051], [3.633, 2.479, 5.036], [1.892, 1.5, 4.063], [10.107, 10.093, 9.92], [4.133, 5.007, 4.235], [7.997, 0.648, 3.09], [3.174, 0.37, 7.148], [10.328, 0.13, 4.664], [2.994, 7.539, 8.812], [8.512, 5.014, 4.572], [3.72, 0.044, 4.63], [6.251, 6.585, 5.432], [5.249, 5.449, 8.501], [3.594, 6.243, 6.692], [6.744, 6.695, 1.252], [5.966, 4.043, 6.13], [2.932, 3.871, 2.239], [5.718, 7.75, 9.332], [0.375, 7.114, 7.47], [7.376, 10.279, 9.419], [1.582, 4.443, 4.661], [5.141, 0.053, 2.487], [1.865, 8.43, 6.431], [8.154, 6.56, 6.845], [7.63, 8.56, 2.258], [9.555, 6.949, 1.414], [9.104, 8.02, 9.351], [5.467, 7.759, 2.898], [8.384, 3.704, 7.079], [6.091, 1.599, 4.644], [3.883, 8.056, 4.819], [10.131, 2.776, 5.093], [1.519, 2.833, 7.109], [1.899, 5.036, 8.574], [3.253, 3.436, 10.179], [10.049, 9.598, 2.273], [2.138, 6.29, 2.848], [5.601, 4.51, 0.623], [8.674, 8.813, 4.692], [1.347, 7.634, 0.642], [8.301, 0.695, 5.819], [4.141, 2.725, 7.882], [0.56, 2.089, 1.825], [5.929, 3.227, 3.061], [6.635, 1.885, 1.105], [4.833, 8.691, 7.227], [7.759, 5.575, 9.524], [0.763, 4.786, 0.35], [0.109, 4.655, 2.605], [7.455, 9.041, 7.338], [3.987, 6.326, 0.559], [6.28, 9.399, 5.018], [3.728, 9.18, 0.98], [9.439, 1.188, 7.943], [9.899, 5.044, 8.691], [1.531, 2.001, 9.649], [8.258, 4.292, 1.484], [4.979, 0.553, 9.229], [5.868, 0.919, 7.017]], "Si": [[8.597, 9.501, 3.106], [6.667, 0.503, 5.671], [4.415, 1.095, 7.783], [2.652, 4.918, 3.49]]}}, "run_times": ["melt and quench on the learned potential PET-MAD-S 1.6 (with VASP's single points, to correct its pressure), 6 runs (102 atoms): 6,378 to 6,728 s each on 4 vCPUs (AMD EPYC).", "r²SCAN+rVV10 relaxation in VASP, 6 runs (102 atoms): 224 to 425 s each on 16 vCPUs (AMD EPYC).", "r²SCAN response to a field in VASP, 4 runs (102 atoms): 719 to 1,046 s each on 16 vCPUs (AMD EPYC, Intel Xeon).", "r²SCAN+rVV10 force constants in VASP, 4 runs (102 atoms): 455 to 771 s each on 16 vCPUs (AMD EPYC).", "r²SCAN+rVV10 elastic constants in VASP, 6 runs (102 atoms): 579 to 1,061 s each on 16 vCPUs (AMD EPYC, Intel Xeon).", "HSE06 levels in VASP, 4 runs (102 atoms): 89 to 170 s each on 16 vCPUs (AMD EPYC, Intel Xeon).", "r²SCAN optical spectrum in VASP, 4 runs (102 atoms): 528 to 660 s each on 16 vCPUs (AMD EPYC)."]}